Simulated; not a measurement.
{"formula": "Sr3MgGeN4", "space_group": "Pnna", "property": "dielectric response", "method": {"name": "r²SCAN perturbation theory, at 0 K", "program": "dft", "known_error": "In our tests against measurements, in r²SCAN, electronic permittivities of main-group and closed-shell compounds were typically 4% too high (65 crystals), and static ones under 20 were 4% off (85, mostly measured at room temperature)."}, "notes": ["The indices and the reflectance, at normal incidence, hold well below the gap and above the vibrations, and the polarisability is by Clausius and Mossotti's relation. A single permittivity is a mean over directions, and the single index and the reflectance follow from the mean electronic permittivity. The principal indices are listed lowest first, and the birefringence is their spread.", "Tensors have x along a and y in the plane of a and b, and a Born tensor is that of the atom at its site's listed position, with a row for each direction of the field. An element's sites are numbered in the structure's order.", "The listed frequencies are harmonic, at Γ and transverse, with each degenerate set given once. Stability away from Γ wasn't calculated.", "The remaining notes are on the crystal's structure and ground state.", "The gap in r²SCAN is typically 20 to 30% too narrow, by our tests."], "caution": "Some of these results are doubtful; see the notes after them.", "structure": {"cell": {"a": 5.94, "b": 10.328, "c": 9.613}, "sites": [["Sr", "4c", 0.25, 0, 0.0925], ["Sr", "8e", 0.1127, 0.1532, 0.4094], ["Mg", "4d", 0.6576, 0.25, 0.25], ["Ge", "4c", 0.25, 0, 0.7681], ["N", "8e", 0.0152, 0.0839, 0.6641], ["N", "8e", 0.1175, 0.6364, 0.6284]], "relaxed_in": "r²SCAN", "starting_structure": "a measured one from the Crystallography Open Database"}, "values": {"static_permittivity": 16.0, "electronic_permittivity": 5.29, "ionic_permittivity": 10.7, "refractive_index": 2.3, "principal_refractive_indices": [2.285, 2.29, 2.324], "birefringence": 0.039, "reflectance_below_the_gap": 0.155, "electronic_polarisability_Å3_per_formula_unit": 20.7, "static_permittivity_tensor": [[15.0, 0, 0], [0, 16.3, 0], [0, 0, 16.6]], "electronic_permittivity_tensor": [[5.25, 0, 0], [0, 5.4, 0], [0, 0, 5.22]], "born_charges_e": [{"site": "Sr1", "mean": 2.36, "tensor": [[2.73, -0.03, 0], [-0.09, 1.75, 0], [0, 0, 2.6]]}, {"site": "Sr2", "mean": 2.44, "tensor": [[2.33, -0.12, 0.2], [-0.18, 2.59, 0.15], [0.12, 0.14, 2.41]]}, {"site": "Mg", "mean": 1.46, "tensor": [[1.12, 0, 0], [0, 2.12, 0.13], [0, 0.14, 1.12]]}, {"site": "Ge", "mean": 2.58, "tensor": [[2.65, 0.07, 0], [-0.07, 2.99, 0], [0, 0, 2.11]]}, {"site": "N1", "mean": -2.84, "tensor": [[-3.0, 0.12, -0.52], [0.32, -2.8, 0.31], [-0.53, 0.32, -2.72]]}, {"site": "N2", "mean": -2.8, "tensor": [[-2.58, 0.43, -0.32], [0.36, -3.22, 0.27], [-0.28, 0.28, -2.61]]}], "infrared_active_frequencies_cm-1": [63, 76, 81, 105, 109, 114, 118, 135, 135, 141, 157, 168, 177, 178, 183, 213, 232, 238, 242, 255, 280, 332, 337, 353, 363, 369, 426, 434, 441, 457, 495, 519, 539, 556, 559, 576, 605, 635, 648], "permittivity_that_each_adds": [0.85, 0.03, 0.06, 0.01, 0.23, 0.1, 0.4, 0.34, 0.55, 0.58, 0.01, 1.21, 1.08, 0.11, 1.48, 0.01, 0.01, 0.07, 0.1, 0.09, 0.19, 0.01, 0.06, 0.12, 0.16, 0.11, 0.0, 0.48, 0.15, 0.4, 0.78, 0.24, 0.19, 0.2, 0.18, 0.01, 0.07, 0.0, 0.0], "other_optical_frequencies_cm-1": [39, 65, 87, 95, 97, 100, 102, 103, 105, 116, 124, 128, 140, 141, 146, 155, 155, 160, 162, 167, 169, 170, 172, 179, 192, 197, 200, 203, 221, 229, 245, 253, 264, 266, 266, 297, 304, 327, 343, 344, 345, 349, 358, 362, 389, 423, 440, 461, 467, 475, 477, 496, 512, 525, 526, 544, 547, 550, 559, 561, 584, 596, 626, 645, 646, 655], "highest_polar_longitudinal_frequency_cm-1": 665}, "ground_state": {"method": "r²SCAN", "program": "dft", "energy_above_hull_meV_per_atom": 0, "magnetic_order": "none"}, "notes_on_the_results": {"notes": ["The k-mesh may be coarse for the vibrations. It wasn't refined further, since a small error in their forces would change the static permittivity by under 4%.", "Of the 10.7 that the ions add to the mean permittivity, 1.48 comes from the vibration at 183 cm⁻¹ (kinetic energy 34% N, 33% Sr and 29% Ge), 1.21 from that at 168 cm⁻¹ (63% Sr, 21% Ge and 14% N) and 1.08 from that at 177 cm⁻¹ (77% Sr and 14% N). The lowest vibration that adds 0.1 or more is at 63 cm⁻¹ (66% Sr, 20% Ge and 13% N), and adds 0.85. The polar vibrations' mean frequency, weighted by what each adds and taken over inverse squares, is 145 cm⁻¹.", "The lowest optical vibration's kinetic energy is 74% Sr and 12% Ge, and the highest one's 91% N.", "The structure's symmetry forbids piezoelectricity."]}, "run_times": {"this_property": ["r²SCAN DFPT Γ-point phonons, permittivity and Born charges with their ground state (36 atoms, 24 k-points, further k-points of its own for the field's response): 5.0 min on 16 vCPUs (AMD EPYC)."]}}